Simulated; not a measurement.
{"formula": "NaBr", "space_group": "Fm-3m", "property": "a first look at the phonon spectrum and its stability", "method": {"name": "harmonic phonons in a learned potential, starting from the crystal as relaxed in r²SCAN+rVV10", "program": "the learned potential PET-OMat", "settings": {"potential": "PET-OMat"}, "run_in": "PET-OMat", "by_quantity": ["standard entropy: PET-OMat, harmonic, on a structure that the potential relaxed and DFT didn't, at 298 K", "heat capacity: PET-OMat, harmonic, at constant volume, on a structure that the potential relaxed and DFT didn't, at 298 K", "highest phonon at Γ without LO–TO splitting: PET-OMat, harmonic, on a structure that the potential relaxed and DFT didn't"], "in_general": "The potential, and not DFT, relaxes the crystal. Force constants come from moving each atom in a supercell. A potential has no electric fields or spins, so the LO–TO splitting is missing. In PET-MAD, 14 of 217 non-magnetic crystals known at room temperature have imaginary modes, and nine in ten of the stable ones' entropies lie within 8% of measured ones (CRC Handbook; Robie and Hemingway, 1995). The potential gives the forces, and no DFT is run. Our own scripts relax the crystal, and find the force constants and frequencies at the calculated wavevectors. phonopy interpolates, and the scripts sum over its modes."}, "notes": ["Dispersion: every mode's frequency in cm⁻¹ along three lines from Γ, in the reciprocal axes of the conventional cell, up to the wave that doubles the primitive cell. A point with * is interpolated."], "values": {"has_no_imaginary_phonon_by_a_learned_potential": true, "lowest_optical_phonon_at_Γ_(negative_if_imaginary)_by_a_learned_potential_in_cm⁻¹": 121, "highest_phonon_at_Γ_without_the_LO_shift_by_a_learned_potential_in_cm⁻¹": 121, "lowest_phonon_among_the_waves_that_double_the_cell_(negative_if_imaginary)_by_a_learned_potential_in_cm⁻¹": 56, "most_imaginary_phonon_(negative_or_0_if_there_is_none)_by_a_learned_potential_in_cm⁻¹": 0, "top_of_the_phonon_spectrum_by_a_learned_potential_in_cm⁻¹": 193, "mean_phonon_frequency_by_a_learned_potential_in_cm⁻¹": 102, "ratio_of_the_lowest_phonon_gap's_upper_edge_to_its_lower_(1_if_there_is_no_gap)_by_a_learned_potential": 1.1, "zero-point_energy_by_a_learned_potential_in_meV_per_atom": 19.0, "vibrational_entropy_at_298_K_by_a_learned_potential_in_J/(K·mol_of_atoms)": 44.8, "harmonic_heat_capacity_at_298_K_by_a_learned_potential_in_J/(K·mol_of_atoms)": 24.4}, "structure": {"cell": {"a": 5.897}, "sites": [["Na", "4a", 0, 0, 0], ["Br", "4b", 0.5, 0.5, 0.5]], "relaxed_in": "r²SCAN+rVV10", "starting_structure": "a measured one from the Crystallography Open Database"}, "notes_on_the_results": {"notes": ["Harmonic phonons in the learned potential PET-OMat, which learned PBE, from moving each atom in a supercell at least 20 Å across. The potential itself relaxed the crystal, to 27.55 Å³ per atom, and every value here is for that structure, which DFT didn't relax. The potential has no electric fields, so a polar insulator's LO–TO splitting is missing, and the top of its spectrum may be too low.", "Stability: no mode is imaginary at the wavevectors that were calculated, and the interpolation finds none between them, though it can miss a weak instability to a uniform strain.", "At Γ the optical modes are at 121 (×3) cm⁻¹. The whole spectrum's top is 193 cm⁻¹.", "On the zone's boundary, where a wave doubles the cell, the lowest mode at each point is 56 cm⁻¹ at X and 65 cm⁻¹ at L. The softest has 78% of its kinetic energy on Br and 22% on Na, and moves the atoms mostly across the wavevector.", "Branches, with each element's share of their kinetic energy: 3 from 0 to 103 cm⁻¹ (88% Br, 12% Na); 3 from 113 to 193 cm⁻¹ (88% Na, 12% Br). The gap between them is 10 cm⁻¹ wide, and the frequency of its upper edge is 1.10 times that of its lower edge.", "The mean frequency is 102 cm⁻¹. By element it is 127 for Na and 77 for Br. At 298 K the root-mean-square displacement along one axis is 0.169 Å for Na and 0.148 Å for Br.", "The zero-point energy is 19.0 meV per atom, and the vibrational free energy, with it, is −60 meV per atom at 298 K, −230 at 600 K and −515 at 1000 K. At 298 K the entropy is 44.8 and the heat capacity at constant volume 24.4 J/(K·mol of atoms), which is 98% of 3R. These leave out anharmonicity, thermal expansion and any part of the electrons or spins.", "Along (ζ, 0, 0), ζ = 0: 0 (×3), 121 (×3); ζ = 1/4*: 27 (×2), 46, 125 (×2), 162; ζ = 1/2: 42 (×2), 85, 124 (×2), 159; ζ = 3/4*: 53 (×2), 97, 125 (×2), 136; ζ = 1: 56 (×2), 88, 126 (×2), 134.", "Along (ζ, ζ, 0), ζ = 0: as above; ζ = 1/4: 34, 39, 61, 118, 123, 187; ζ = 1/2: 63, 65, 94, 113, 128, 166; ζ = 3/4: 64, 82, 82, 120, 132, 139; ζ = 1: 56 (×2), 88, 126 (×2), 134.", "Along (ζ, ζ, ζ), ζ = 0: as above; ζ = 1/8*: 25 (×2), 39, 122 (×2), 163; ζ = 1/4*: 45 (×2), 70, 120 (×2), 193; ζ = 3/8*: 60 (×2), 95, 116 (×2), 186; ζ = 1/2: 65 (×2), 103, 114 (×2), 185."]}, "run_times": {"this_calculation": ["The learned potential PET-OMat, relaxation, and finite-displacement phonons in a supercell (256 atoms, 12 displacements): 15 s on 4 vCPUs (AMD EPYC).", "phonopy, phonon spectrum and thermal properties from given force constants (2 atoms): 1 s on 4 vCPUs (AMD EPYC).", "phonopy, phonon dispersion from given force constants (2 atoms): 2 s on 4 vCPUs (AMD EPYC).", "Together these used 72 vCPU-seconds."]}}